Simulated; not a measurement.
{"formula": "Ag3CuCl8", "space_group": "C2/m", "property": "orbital make-up of the electronic states", "method": {"name": "r²SCAN+U+rVV10 (U = 3 eV on Cu), with Löwdin's projections of the states", "program": "our DFT code", "known_error": "In our tests on eleven compounds of Cr to Ni, VASP's U, which acts on other orbitals than our DFT code's, gave the d states 1 to 9 points more of the valence edge, in one made the lowest empty state another band's, and moved the d states' centre up by up to 0.4 eV and the anion's p down by up to 0.6 in the five where those were compared, while another choice of orbitals often changes a share by 10 to 60% of itself."}, "notes": ["Our DFT code projects the states on free atoms' orbitals, made orthogonal by Löwdin's method, and our own script averages over energy, so counts and shares are approximate.", "A shell's centre is the mean energy of the middle 80% of its filled states, over all its element's atoms, and its marks are the means around their 10% and 90% points. Its count includes its share of the bonds, so a formally empty shell has one too.", "Energies are from the valence-band top, and states are counted down to −12 eV, or −17 for Cl 3p. A shell may have gaps between its marks, so its centre is a mean and needn't be a level. Weight in a distant band can pull a mark far out, and the centre too.", "The U lowers the filled states of the shell that it acts on and raises the empty ones, so these figures depend on its size.", "The shares of the highest filled and the lowest empty state are means over any states that are degenerate with them. Those within 0.3 eV can differ, since a flatter band nearby can outweigh that state.", "The rest of the states lies in shells that aren't named, such as most elements' outer s, or in no orbital, as between the atoms. Most metals' empty p shells aren't projected on, so their neighbours' counts and shares take in part of that weight.", "The remaining notes are on the crystal's structure and ground state.", "r²SCAN+U+rVV10 can choose the wrong magnetic order, or give one to a crystal that really has none.", "Where Cu is beyond divalent, the gap and the moments can be false: r²SCAN with a U gave both to LaCuO₃, whose films are paramagnetic metals (Wang et al., arXiv:2504.07369, 2025)."], "caution": "The crystal's structure or ground state is in some doubt; see the notes after the results.", "values": {"filled_shells": {"Ag 4d": {"electrons_per_atom": 9.5, "centre_eV": -3.32, "lower_mark_eV": -4.9, "upper_mark_eV": -1.3}, "Cu 3d": {"electrons_per_atom": 9.3, "centre_eV": -3.84, "lower_mark_eV": -5.5, "upper_mark_eV": -2.2}, "Cl 3p": {"electrons_per_atom": 5.4, "centre_eV": -2.6, "lower_mark_eV": -4.8, "upper_mark_eV": -0.8}}, "shares_within_0.3_eV_of_the_valence_band_top_percent": {"Cl 3p": 68, "Ag 4d": 30, "the rest": 2}, "shares_within_0.3_eV_of_the_conduction_band_bottom_percent": {"Cl 3p": 64, "Ag 4d": 35, "the rest": 2}, "shares_of_the_highest_filled_state_percent": {"Cl 3p": 72, "Ag 4d": 27, "the rest": 1}, "shares_of_the_lowest_empty_state_percent": {"Cl 3p": 63, "Ag 4d": 35, "the rest": 2}}, "structure": {"cell": {"a": 13.224, "b": 6.984, "c": 6.759, "beta": 116.28}, "sites": [["Ag", "2a", 0, 0, 0], ["Ag", "4f", 0.25, 0.25, 0.5], ["Cu", "2b", 0, 0.5, 0], ["Cl", "4i", 0.2521, 0, 0.2478], ["Cl", "4i", 0.2491, 0, 0.7543], ["Cl", "8j", -0.0053, 0.2676, 0.2337]], "relaxed_in": "r²SCAN+U+rVV10 (U = 3 eV on Cu)", "starting_structure": "a calculated one from the Alexandria database"}, "ground_state": {"method": "r²SCAN+U+rVV10", "program": "our DFT code", "energy_above_hull_meV_per_atom": 3, "magnetic_order": "antiferromagnetic"}, "notes_on_the_results": {"notes": ["The remaining notes are on the crystal's structure and ground state.", "In its magnetic order, a distortion shifts atoms by up to 0.01 Å, which is averaged out in the structure that is given.", "The electrons with a U may settle in several states, and this is the lowest that a search found in this cell.", "The crystal has moments on Ag, which has no U, and in our tests on such compounds the gap in r²SCAN+U+rVV10 was typically a third of HSE06's."]}, "run_times": {"this_property": ["Our DFT code, r²SCAN+U+rVV10 single point with density of states (24 atoms, 48 k-points, 336-point k-mesh for the density of states, spin-polarised): 2.9 min on 16 vCPUs (AMD EPYC)."]}}